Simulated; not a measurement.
{"formula": "NaAgCdSe2", "space_group": "P3m1", "property": "effective masses", "method": {"name": "r²SCAN+rVV10 without spin–orbit coupling or phonons, as the bare bands' conductivity masses, averaged over each edge's carriers at 300 K", "program": "The DFT code and BoltzTraP2 26.3.1"}, "notes": ["A carrier's mass is the harmonic mean over directions.", "The distance to the next band is the least at one k-point, among the states within 0.1 eV of the edge.", "Spin–orbit coupling splits a degenerate valence top, and can make the holes' density-of-states mass lighter.", "The remaining notes are on the crystal's structure and ground state.", "r²SCAN+rVV10 puts Cu's and Ag's filled d levels too high, so such a compound's gap is typically 0.6 to 1.1 eV too narrow, and can close."], "caution": "Some of these results are doubtful; see the notes after them.", "values": {"electron_mass_mₑ": 0.12, "electron_masses_by_direction_mₑ": {"in the ab plane": 0.11, "along c": 0.15}, "electron_density_of_states_mass_mₑ": 0.11, "effective_density_of_conduction_states_at_300_K_per_cm3": 9.2e+17, "conduction_bottom_at": "Γ", "distance_to_the_next_conduction_band_eV": 1.72, "hole_mass_mₑ": 0.83, "hole_masses_by_direction_mₑ": {"in the ab plane": 0.57, "along c": 8.8}, "hole_density_of_states_mass_mₑ": 2.0, "effective_density_of_valence_states_at_300_K_per_cm3": 7e+19, "valence_top_at": "Γ", "distance_to_the_next_valence_band_eV": 0.0}, "structure": {"cell": {"a": 4.348, "c": 7.191}, "sites": [["Na", "1a", 0, 0, 0], ["Ag", "1b", "1/3", "2/3", 0.335], ["Cd", "1c", "2/3", "1/3", 0.5892], ["Se", "1b", "1/3", "2/3", 0.7402], ["Se", "1c", "2/3", "1/3", 0.2157]], "relaxed_in": "r²SCAN+rVV10", "starting_structure": "a calculated one, made by putting other elements into a structure from the Materials Project or the Crystallography Open Database and relaxing it with the learned potential PET-OMat"}, "ground_state": {"method": "r²SCAN+rVV10", "program": "dft", "energy_above_hull_meV_per_atom": 13, "magnetic_order": "none"}, "notes_on_the_results": {"notes": ["Two bands meet at the valence top, to within 5 meV.", "The gap of these bands, 0.26 eV, is well under HSE06's with spin–orbit coupling, 0.70, so a light band's mass is probably too light."], "on_the_method": {"known_error": "These bands' gap is far from HSE06's, which our tests don't cover, and a light band's mass can then be off by a factor of two or more."}}, "run_times": {"this_property": ["r²SCAN+rVV10 single point with band energies, 4 runs (5 atoms, 240 k-points): from 14 s (bands at 54 k-points) to 26 s (bands at 237 k-points) on 4 vCPUs (Intel Xeon), summing to 80 s.", "r²SCAN+rVV10 single point with band energies, 2 runs (5 atoms, 240 k-points, bands at 320 k-points): 9 to 17 s each on 16 vCPUs (Intel Xeon).", "BoltzTraP2, band interpolation and Boltzmann transport (5 atoms, 3 bands, 524 irreducible k-points): 18 s on 4 vCPUs (AMD EPYC).", "Together these used 13 vCPU-minutes."]}}